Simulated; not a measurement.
{"formula": "Fr2LiMoF6", "space_group": "Fm-3m", "property": "orbital make-up of the electronic states", "method": {"name": "r²SCAN+U (U = 2.7 eV on Mo), with Löwdin's projections of the states", "program": "our DFT code", "known_error": "In our tests on eleven compounds of Cr to Ni, VASP's U, which acts on other orbitals than our DFT code's, gave the d states 1 to 9 points more of the valence edge, in one made the lowest empty state another band's, and moved the d states' centre up by up to 0.4 eV and the anion's p down by up to 0.6 in the five where those were compared, while another choice of orbitals often changes a share by 10 to 60% of itself."}, "notes": ["Our DFT code projects the states on free atoms' orbitals, made orthogonal by Löwdin's method, and our own script averages over energy, so counts and shares are approximate.", "A shell's centre is the mean energy of the middle 80% of its filled states, over all its element's atoms, and its marks are the means around their 10% and 90% points. Its count includes its share of the bonds, so a formally empty shell has one too.", "What a shell has below the lowest energy that is counted, as in the 2s bands of N, O and F, is left out, so its count can be short.", "Energies are from the valence-band top, and states are counted down to −12 eV. A shell may have gaps between its marks, so its centre is a mean and needn't be a level. Weight in a distant band can pull a mark far out, and the centre too.", "The U lowers the filled states of the shell that it acts on and raises the empty ones, so these figures depend on its size.", "The shares of the highest filled and the lowest empty state are means over any states that are degenerate with them. Those within 0.3 eV can differ, since a flatter band nearby can outweigh that state.", "The rest of the states lies in shells that aren't named, such as most elements' outer s, or in no orbital, as between the atoms. Most metals' empty p shells aren't projected on, so their neighbours' counts and shares take in part of that weight.", "The values leave out spin–orbit coupling.", "The remaining notes are on the crystal's structure and ground state.", "Nearly all the compounds of Fr from which the hull is built are copies of like elements' compounds, so a missing competing phase is likelier than usual.", "The gap in r²SCAN+U may be too narrow, but a U on Mo or W can also open a gap in a crystal that is really a metal.", "r²SCAN+U can choose the wrong magnetic order, or give one to a crystal that really has none."], "caution": "The crystal's structure or ground state is in some doubt; see the notes after the results.", "structure": {"cell": {"a": 8.822}, "sites": [["Fr", "8c", 0.25, 0.25, 0.25], ["Li", "4a", 0, 0, 0], ["Mo", "4b", 0.5, 0.5, 0.5], ["F", "24e", 0.2628, 0, 0]], "relaxed_in": "r²SCAN+U (U = 2.7 eV on Mo)", "starting_structure": "a guess, made by putting other elements into another crystal's structure, with its cell estimated from like compounds, by learned potentials and a fit to DFT's volumes"}, "values": {"filled_shells": {"Mo 4d": {"electrons_per_atom": 3.9, "centre_eV": -2.27, "lower_mark_eV": -5.7, "upper_mark_eV": 0.0}, "F 2p": {"electrons_per_atom": 5.7, "centre_eV": -3.67, "lower_mark_eV": -5.3, "upper_mark_eV": -2.6}}, "shares_within_0.3_eV_of_the_valence_band_top_percent": {"Mo 4d": 65, "F 2p": 33, "the rest": 3}, "shares_within_0.3_eV_of_the_conduction_band_bottom_percent": {"Mo 4d": 85, "F 2p": 10, "the rest": 5}, "shares_of_the_highest_filled_state_percent": {"Mo 4d": 65, "F 2p": 34, "the rest": 2}, "shares_of_the_lowest_empty_state_percent": {"Mo 4d": 71, "F 2p": 11, "the rest": 18}, "other_spins_edge_below_the_valence_band_top_eV": 2.47, "other_spins_edge_above_the_conduction_band_bottom_eV": 0.07, "top_and_bottom_have_opposite_spins": false}, "ground_state": {"method": "r²SCAN+U", "program": "our DFT code", "energy_above_hull_meV_per_atom": 32, "magnetic_order": "ferromagnetic", "kind_of_order_is_decided_in_this_method": false}, "notes_on_the_results": {"notes": ["The remaining notes are on the crystal's structure and ground state.", "The magnetic order is undecided, since the lowest states are too close to rank with confidence.", "The gap depends on the order: in r²SCAN+U and on the same k-points, another state, with opposed spins and no net moment, has a gap that is 0.09 eV wider."]}, "run_times": {"this_property": ["Our DFT code, r²SCAN+U single point with density of states (10 atoms, 5×5×5 k-mesh, 11×11×11 k-mesh for the density of states, spin-polarised): 13 s on 16 vCPUs (Intel Xeon)."]}}